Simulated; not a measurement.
{"formula": "FePd6Au", "space_group": "P4/mmm", "property": "plasma frequency and Fermi velocity", "method": {"name": "r²SCAN", "program": "The DFT code and BoltzTraP2 26.3.1", "known_error": "In our tests on 28 metals, its plasma frequencies missed the measured ones by 13% in the median and were mostly too high, most of all in the magnets Fe and FeSn, at 1.7 and 2.6 times the measured."}, "notes": ["BoltzTraP2 interpolated the bands from 1085 irreducible k-points. The sums over the Fermi surface are at 300 K, without spin–orbit coupling. The plasma frequency is Drude's, unscreened. All electrons are taken to have one mean free path λ, which isn't calculated. Correlations that make electrons heavier are left out.", "These are the figures of the magnetic order that is given, and can change much with that order.", "The remaining notes are on the crystal's structure and ground state.", "r²SCAN puts the magnetic metals Cr, Fe and Co too low in energy beside many of their compounds, so one that has been made can seem unstable, most of all where that element is among its competing phases.", "r²SCAN can give a metal moments that are too large, or that the real one lacks, and can choose the wrong order."], "values": {"plasma_frequency_eV": 5.44, "rms_fermi_velocity_1e5_m_per_s": 4.68, "resistivity_times_mean_free_path_1e-16_ohm_m2": 10.1, "lowest_plasma_frequency_eV": 5.29, "highest_plasma_frequency_eV": 5.51, "resistivity_times_mean_free_path_along_best_axis_1e-16_ohm_m2": 9.73, "resistivity_times_mean_free_path_along_worst_axis_1e-16_ohm_m2": 10.8, "spin_polarisation_of_current_percent": 35}, "structure": {"cell": {"a": 3.916, "c": 7.805}, "sites": [["Fe", "1a", 0, 0, 0], ["Pd", "1c", 0.5, 0.5, 0], ["Pd", "1d", 0.5, 0.5, 0.5], ["Pd", "4i", 0, 0.5, 0.2374], ["Au", "1b", 0, 0, 0.5]], "relaxed_in": "r²SCAN", "starting_structure": "a calculated one from the Alexandria database"}, "ground_state": {"method": "r²SCAN", "program": "dft", "energy_above_hull_meV_per_atom": 4, "magnetic_order": "ferromagnetic"}, "notes_on_the_results": {"notes": ["The plasma frequency is 5.51 eV in the ab plane and 5.29 along c, with a root mean square of 5.44.", "The resistivity times λ is 9.73 × 10⁻¹⁶ Ω m² in the ab plane and 10.8 along c, with a harmonic mean of 10.1.", "The mean plasma frequency is 4.46 eV for the majority spin and 3.10 eV for the minority spin, which add in squares. In these sums the two spins have 0.14 and 0.63 states per eV and atom, with root-mean-square velocities of 9.13 and 2.95 × 10⁵ m/s. With one relaxation time, the current's spin polarisation is 35%, in favour of the majority spin."]}, "run_times": {"this_property": ["r²SCAN single point with band energies, 9 runs (8 atoms, 784 k-points, spin-polarised): from 15 s (bands at 72 k-points) to 33 s (bands at 362 k-points) on 16 vCPUs (AMD EPYC), summing to 3.8 min.", "BoltzTraP2, band interpolation and Boltzmann transport, 4 runs (8 atoms): from 21 s (15 bands, 405 irreducible k-points) to 33 s (15 bands, 168 irreducible k-points) on 4 vCPUs (AMD EPYC), summing to 1.9 min.", "Together these used 68 vCPU-minutes."]}}